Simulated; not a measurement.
{"subject": "a clean grain boundary", "material": "W (bcc)", "boundary": "Σ27 (552)[1-10] symmetric tilt boundary", "method": "Plane-wave PAW DFT in our DFT code, at 0 K, without vibrations or spin–orbit coupling. The cell is a periodic bicrystal of 118 atoms, with two equivalent boundaries about 13 Å apart. r²SCAN relaxed its atoms (to 0.01 eV/Å, from a shaken start in place of the program's test for saddles) and its third vector, with the other two held at r²SCAN's bulk lattice. The boundary's energy is the bicrystal's excess over the perfect crystal, on the same k-points in the plane. The work of separation is the energy to part one boundary into two faces in the same repeat, so it has no plastic work and no larger reconstruction. The faces are as the cut leaves them, and may keep part of the boundary. r²SCAN relaxed the faces on a coarser mesh, and their energy is on the bicrystal's. The values in PBEsol and RPBE are single points on r²SCAN's structures, scaled evenly to each method's own bulk volume. The bicrystal's mesh has 48 k-points, a Gaussian smearing of 0.15 eV is extrapolated to none, and the smooth cutoff's middle is 450 eV in r²SCAN, 450 eV in PBEsol and 450 eV in RPBE. The search for lower electronic states was on for these energies.", "search": "Potentials only proposed the structures. 1,926 trials, many with annealing, varied the grains' slide and the boundary's number of atoms, in repeats of up to 2 coincidence cells. Most ran on the learned potential NEP89, and the learned potential PET-MAD ranked the best. The first two searches, which were independent, ended on the same energy. r²SCAN relaxed 5 candidates, and this is the lowest that ended soundly, or the simplest within 0.003 J/m² plus 0.7% of it. The cut is the weakest that the potential found among 109 flat and wavy ones, with the two weakest compared in r²SCAN.", "lab_check": "This sort missed its lab check, of clean boundaries in metals. The median of three of our higher-energy boundaries stood for a polycrystal. The energies were measured hot, and ours are at 0 K. Works of separation are unchecked.", "our_tests": "These are of samples from all our crystals. Of 62 boundaries searched again, about three times as long and from other seeds, 4 fell by 3 to 5% in energy and no other by over 1%. In 30, grains 1.7 times as thick changed the energy by 1.3% on average (at most 6.5%), and the excess volume by 0.03 Å (10% of its mean). Relaxing 13 again, with no symmetry and the program's own tolerances and test for saddles, left 12 within 0.5%, while one grain of the other transformed. On six, VASP's r²SCAN was within 3% of our DFT code's in the work of separation, and in the energy within 4%, or 0.003 J/m² for a twin of 0.02.", "geometry": {"relation": "The upper grain is the lower one turned by 180° about the boundary's normal.", "disorientation_deg": 31.6, "lower_grain's_directions": {"x": "[1-10]", "y": "[11-5]"}, "r²SCAN_lattice_constants_A": [3.169, 3.169, 3.169], "in_series": ["symmetric tilt about [1-10], at 148.4° (the tilt angle, which is 0° on (001))"]}, "boundary_energy_J_m2": {"r²SCAN": 2.88, "PBEsol": 2.734, "RPBE": 2.54}, "work_of_separation_J_m2": {"r²SCAN": 4.83, "PBEsol": 5.08, "RPBE": 4.22}, "agreement": "The methods agree on the sign of the boundary's energy, and span 12% of r²SCAN's value. The methods agree on the sign of the work of separation, and span 18% of r²SCAN's value.", "r²SCAN_plain_faces": {"about": "r²SCAN relaxed the perfect crystal's slab, 14 Å thick or more and in its smallest repeat, at the flat cut on this plane that the potential found weakest. Where the grains' planes differ, it's the mean of their two slabs. The work to those faces is the work of that cleaving less the boundary's energy.", "work_of_cleaving_the_perfect_crystal_J_m2": 7.7, "work_of_separation_to_those_faces_J_m2": 4.82}, "r²SCAN_form": {"about": "A bond joins atoms within 3.83 Å. An atom is disturbed if its nearest shells, of twelve or more atoms, lie, as a root mean square, over a tenth of the shortest bond from their places in either grain. A hole's radius is the distance from its middle to the nearest nucleus. Counts are for one boundary.", "excess_volume_A3_per_A2": 0.25, "repeat_in_coincidence_cells": 2, "repeat's_area_A2": 73.8, "the_boundary's_plane_is": "no mirror or glide plane", "disturbed_atoms_per_nm2": 35.2, "net_bonds_missing_per_nm2": 6.8, "bonds_cut_in_separation_per_nm2": 59.6, "shortest_distances_A": {"bicrystal": {"W–W": 2.46}, "bulk": {"W–W": 2.74}}, "roomiest_hole's_radius_A": {"bicrystal": 2.11, "bulk": 1.77}}, "r²SCAN_sites": {"about": "The 12 most disturbed of the boundary's unlike sites, and then the bulk's.", "columns": ["element", "height_over_the_boundary_A", "in_each_repeat", "bonds", "shortest_bond_A", "mean_bond_A", "voronoi_volume_A3", "bader_charge_e"], "rows": [["W", -0.06, 2, 12, 2.55, 2.93, 17.0, 0.0], ["W", 0.13, 1, 15, 2.46, 3.15, 18.9, 0.08], ["W", -0.78, 1, 13, 2.54, 2.9, 15.9, 0.03], ["W", -0.9, 1, 12, 2.53, 2.87, 15.5, -0.07], ["W", 0.74, 2, 13, 2.59, 2.91, 16.0, 0.0], ["W", -2.49, 1, 13, 2.66, 2.87, 15.6, -0.05], ["W", 1.07, 1, 13, 2.54, 2.91, 16.2, -0.08], ["W", 1.93, 1, 13, 2.69, 2.91, 16.1, -0.04], ["W", -2.04, 2, 13, 2.55, 2.95, 16.5, -0.1], ["W", -1.29, 1, 16, 2.74, 3.09, 18.0, 0.16], ["W", -1.16, 2, 13, 2.59, 2.9, 16.0, -0.05], ["W", 2.08, 1, 12, 2.46, 2.89, 15.8, -0.17], ["W", "bulk", null, 14, 2.74, 2.93, 15.9, 0.0]]}, "r²SCAN_other_forms": [{"repeat_in_coincidence_cells": 1, "boundary_energy_J_m2": 2.934, "excess_volume_A3_per_A2": 0.32}, {"repeat_in_coincidence_cells": 2, "boundary_energy_J_m2": 3.064, "excess_volume_A3_per_A2": 0.31}], "r²SCAN_structure": {"about": "The relaxed bicrystal, in Cartesian Å. One boundary lies at z = 12.97, and the other at about 0.", "cell": [[8.963, 0.0, 0.0], [4.482, 8.233, 0.0], [0.0, 0.0, 25.942]], "atoms": ["W 8.96 6.43 0.13", "W 6.83 4.23 0.74", "W 11.10 4.23 0.74", "W 4.48 2.48 1.07", "W 8.96 2.47 1.10", "W 2.22 1.00 1.28", "W 6.75 1.00 1.28", "W 4.48 7.85 1.93", "W 8.96 7.93 2.08", "W 6.77 6.31 2.42", "W 11.16 6.31 2.42", "W 4.48 4.78 2.65", "W 8.96 4.76 2.76", "W 6.72 3.21 3.22", "W 2.24 3.21 3.22", "W 8.96 1.71 3.65", "W 4.48 1.73 3.66", "W 6.74 0.20 4.09", "W 2.23 0.20 4.09", "W 4.48 6.88 4.50", "W 8.96 6.89 4.56", "W 6.72 5.36 4.94", "W 11.20 5.36 4.94", "W 4.48 3.87 5.35", "W 8.96 3.84 5.37", "W 6.72 2.32 5.80", "W 2.24 2.32 5.80", "W 4.48 0.80 6.23", "W 8.96 0.79 6.24", "W 6.72 7.50 6.67", "W 11.21 7.50 6.67", "W 4.48 5.97 7.09", "W 8.96 5.97 7.11", "W 11.20 4.44 7.54", "W 6.73 4.44 7.54", "W 4.48 2.93 7.94", "W 8.96 2.93 7.94", "W 2.24 1.41 8.37", "W 6.72 1.41 8.37", "W 8.96 8.09 8.81", "W 4.48 8.10 8.83", "W 11.21 6.58 9.26", "W 6.72 6.58 9.26", "W 4.48 5.11 9.63", "W 8.96 5.08 9.69", "W 6.74 3.51 10.17", "W 2.23 3.51 10.17", "W 4.48 1.99 10.45", "W 8.96 1.97 10.48", "W 6.65 0.40 10.93", "W 2.31 0.40 10.93", "W 8.96 7.21 11.59", "W 4.48 7.36 11.69", "W 11.21 5.77 11.81", "W 6.72 5.77 11.81", "W 4.48 4.12 12.07", "W 8.96 4.01 12.19", "W 7.62 1.69 12.92", "W 1.34 1.69 12.92", "W 4.48 1.81 13.10", "W 2.34 4.01 13.71", "W 6.62 4.01 13.71", "W 8.96 5.76 14.04", "W 4.48 5.76 14.08", "W 11.23 7.23 14.26", "W 6.70 7.23 14.26", "W 8.96 0.38 14.90", "W 4.48 0.30 15.05", "W 6.67 1.92 15.39", "W 2.29 1.92 15.39", "W 8.96 3.45 15.62", "W 4.48 3.47 15.73", "W 6.72 5.03 16.19", "W 11.20 5.03 16.19", "W 4.48 6.53 16.62", "W 8.96 6.50 16.63", "W 6.71 8.03 17.06", "W 11.22 8.03 17.06", "W 8.96 1.35 17.47", "W 4.48 1.34 17.53", "W 6.72 2.87 17.91", "W 2.24 2.87 17.91", "W 8.96 4.37 18.32", "W 4.48 4.39 18.34", "W 6.73 5.91 18.77", "W 11.20 5.91 18.77", "W 8.96 7.43 19.20", "W 4.48 7.44 19.21", "W 6.73 0.74 19.64", "W 2.24 0.74 19.64", "W 8.96 2.26 20.06", "W 4.48 2.26 20.08", "W 2.24 3.79 20.51", "W 6.72 3.79 20.51", "W 8.96 5.30 20.91", "W 4.48 5.31 20.91", "W 11.20 6.82 21.34", "W 6.72 6.82 21.34", "W 4.48 0.14 21.78", "W 8.96 0.14 21.80", "W 2.24 1.65 22.23", "W 6.73 1.65 22.23", "W 8.96 3.12 22.60", "W 4.48 3.16 22.66", "W 6.71 4.72 23.14", "W 11.22 4.72 23.14", "W 8.96 6.25 23.42", "W 4.48 6.27 23.46", "W 6.79 7.83 23.90", "W 11.14 7.83 23.90", "W 4.48 1.02 24.56", "W 8.96 0.88 24.66", "W 2.24 2.46 24.78", "W 6.73 2.46 24.78", "W 8.96 4.12 25.04", "W 4.48 4.22 25.16", "W 5.82 6.54 25.89", "W 12.10 6.54 25.89"]}, "run_times": ["search for the boundary's low forms, on the learned potential NEP89 (in LAMMPS) and the learned potential PET-MAD, 2 runs: 306 to 342 s each on 16 vCPUs (AMD EPYC).", "r²SCAN relaxation of the bulk, in our DFT code (1 atoms): 18 s on 16 vCPUs (AMD EPYC).", "r²SCAN relaxation of one form of the boundary, with single points of it and of the perfect crystal, in our DFT code, 5 runs (58 to 118 atoms): 131 to 1,302 s each on 16 vCPUs (AMD EPYC, Intel Xeon).", "r²SCAN single points of the bicrystal and the perfect crystal, in our DFT code, 2 runs (116 to 118 atoms): 2,208 to 2,650 s each on 32 vCPUs (AMD EPYC 9755, Intel Xeon).", "search for the weakest cut, on the learned potential PET-MAD (118 atoms): 91 s on 16 vCPUs (Intel Xeon).", "r²SCAN relaxation and single point of the cleaved cell, in our DFT code, 2 runs (118 atoms): 2,014 to 5,088 s each on 32 vCPUs (AMD EPYC 9755).", "PBEsol relaxation of the bulk, in our DFT code (1 atoms): 13 s on 16 vCPUs (AMD EPYC).", "PBEsol single points of the bicrystal and the perfect crystal, in our DFT code, in which at least one calculation stopped for want of memory: 571 s on 16 vCPUs (AMD EPYC).", "PBEsol single points of the bicrystal and the perfect crystal, in our DFT code (118 atoms): 1,113 s on 32 vCPUs (Intel Xeon).", "PBEsol single point of the cleaved cell, in our DFT code (118 atoms): 844 s on 32 vCPUs (Intel Xeon).", "RPBE relaxation of the bulk, in our DFT code (1 atoms): 14 s on 16 vCPUs (AMD EPYC).", "RPBE single points of the bicrystal and the perfect crystal, in our DFT code, in which at least one calculation stopped for want of memory: 998 s on 16 vCPUs (Intel Xeon 6975P-C).", "RPBE single points of the bicrystal and the perfect crystal, in our DFT code (118 atoms): 1,269 s on 32 vCPUs (AMD EPYC 9755).", "RPBE single point of the cleaved cell, in our DFT code (118 atoms): 363 s on 32 vCPUs (AMD EPYC).", "r²SCAN single points of the bicrystal and the perfect crystal, in our DFT code (58 atoms): 943 s on 16 vCPUs (Intel Xeon 6975P-C).", "search for the perfect crystal's weakest flat cut, on the learned potential PET-MAD (33 atoms): 35 s on 8 vCPUs (AMD EPYC).", "r²SCAN relaxation and single point of the cleaved cell, in our DFT code (33 atoms): 405 s on 16 vCPUs (Intel Xeon)."]}